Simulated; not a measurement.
{"series": "CO* → C* + O* on NiAl(110)", "what_changes": "the layer that covers the face", "about": "These values are gathered from the members' own records, and the series may have further members that aren't given here. A pair of members is compared in the methods that have both. The methods disagree on it if two put it in opposite orders, each by more than any stated margin, and it's otherwise too close to tell if one is within that margin. Signs are counted likewise. A percentage is null where the mean size is within the margin. Agreement between methods doesn't show that they're right.", "quantities": [{"quantity": "the top above the free molecule, in eV", "methods_and_checks": ["Plane-wave PAW DFT. rev-vdW-DF2 made the structures and vibrations, from starts that learned potentials proposed, and r²SCAN+rVV10, optB88-vdW and RPBE are single points on those structures. optB88-vdW is close kin to rev-vdW-DF2, so their agreement shows little. RPBE has no dispersion, so it binds large fragments too weakly, to the slab and to each other. A star marks what is adsorbed. Energies are electronic, with no zero-point energy unless they say so. PET-MAD ran with D3 dispersion. A covered cell keeps its whole layer, and no barrier to getting through that is counted. Against 15 barriers of small molecules on Ru, Rh, Ir and NiAl, derived from measurements (three are those of functionals that match molecular beams, one of them RPBE), the mean absolute error was 0.41 eV (46% of the mean size) in rev-vdW-DF2, 0.50 (55%) in r²SCAN+rVV10, 0.35 (39%) in optB88-vdW and 0.16 (18%) in RPBE. On average rev-vdW-DF2 put the 7 from the gas 0.56 eV (77%) too low, the 5 splittings on the surface 0.29 eV (31%) too low and the 3 recombinations 0.28 eV (22%) too high. In rev-vdW-DF2, 29 differences between them of over 0.2 eV (0.87 on average) were 58% off, and 86% had the right sign. So rev-vdW-DF2 missed our pass mark (0.2 eV and 25%, with differences under 50% off and 85% right in sign). RPBE met it. Trends between faces are barely tested. No measured case had a halogen, a precursor or a large ligand, or was on Mo or a silicide. That check is of clean faces. Among spectators only two values were checked, water's binding among O on Ru and CO's barrier to burning among O on Rh (with 0.44 of a layer, against the measured 0.5), and the mean absolute error was 0.18 eV (20% of the mean size) in rev-vdW-DF2, 0.33 (37%) in r²SCAN+rVV10, 0.18 (21%) in optB88-vdW and 0.27 (30%) in RPBE. These are too few for a pass."], "members": [{"member": "none", "rev-vdW-DF2": 0.28, "r²SCAN+rVV10": 0.11, "optB88-vdW": 0.3, "RPBE": 1.12}, {"member": "CO*, 4 in the cell, or 4.3 a nm²", "rev-vdW-DF2": 0.38, "r²SCAN+rVV10": 0.19, "optB88-vdW": 0.42, "RPBE": 1.27}, {"member": "CO*, 8 in the cell, or 8.5 a nm²", "note": "The saddle's mode hardly changes the reacting C–O distance, so it's mainly another motion, such as a turn, a slide or an approach to the slab. Its own record lists doubts.", "rev-vdW-DF2": 1.44, "r²SCAN+rVV10": 1.54, "optB88-vdW": 1.35, "RPBE": 2.36}], "agreement": {"margin": 0.05, "all methods but RPBE": {"on_each_member's_sign": {"agree": 3, "disagree": 0}, "on_each_pair's_order": {"agree": 3, "disagree": 0}}, "all methods": {"on_each_member's_sign": {"agree": 3, "disagree": 0}, "on_each_pair's_order": {"agree": 3, "disagree": 0}}, "r²SCAN+rVV10 against rev-vdW-DF2": {"on_each_member's_sign": {"agree": 3, "disagree": 0}, "on_each_pair's_order": {"agree": 3, "disagree": 0}, "mean_difference": -0.0867, "mean_absolute_difference_as_percent_of_the_mean_size": 21.9, "mean_absolute_difference_in_changes_between_members_as_percent_of_their_mean_size": 25.0}, "optB88-vdW against rev-vdW-DF2": {"on_each_member's_sign": {"agree": 3, "disagree": 0}, "on_each_pair's_order": {"agree": 3, "disagree": 0}, "mean_difference": -0.01, "mean_absolute_difference_as_percent_of_the_mean_size": 7.1, "mean_absolute_difference_in_changes_between_members_as_percent_of_their_mean_size": 11.2}, "RPBE against rev-vdW-DF2": {"on_each_member's_sign": {"agree": 3, "disagree": 0}, "on_each_pair's_order": {"agree": 3, "disagree": 0}, "mean_difference": 0.883, "mean_absolute_difference_as_percent_of_the_mean_size": 126.2, "mean_absolute_difference_in_changes_between_members_as_percent_of_their_mean_size": 6.9}}}]}